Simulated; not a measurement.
{"formula": "VMoB3", "space_group": "Cmcm", "property": "orbital make-up of the electronic states", "method": {"name": "r²SCAN, with Löwdin's projections of the states", "program": "our DFT code", "known_error": "In our tests on 61 crystals, our DFT code and VASP agreed within 0.05 eV on a centre and 1 point on a share nine times in ten, but another choice of orbitals often changes a share by 10 to 60% of itself, and typically moves a centre by 0.1 eV, or by 0.3 for an early metal's d and 0.7 for a metal's p."}, "notes": ["Our DFT code projects the states on free atoms' orbitals, made orthogonal by Löwdin's method, and our own script averages over energy, so counts and shares are approximate.", "A shell's centre is the mean energy of the middle 80% of its filled states, over all its element's atoms, and its marks are the means around their 10% and 90% points. Its count includes its share of the bonds, so a formally empty shell has one too.", "Energies are from the Fermi level, and states are counted down to −17 eV. A shell may have gaps between its marks, so its centre is a mean and needn't be a level. Weight in a distant band can pull a mark far out, and the centre too.", "Densities of states are of both spins, and are converged to about 5%, except beside narrow peaks and in dips. Those at the Fermi level are averaged over about 0.1 eV, so beside a steep edge they take in its tail.", "The rest of the states lies in shells that aren't named, such as most elements' outer s, or in no orbital, as between the atoms. Most metals' empty p shells aren't projected on, so their neighbours' counts and shares take in part of that weight."], "structure": {"cell": {"a": 3.08, "b": 18.91, "c": 3.025}, "sites": [["V", "4c", 0, 0.0689, 0.25], ["Mo", "4c", 0, 0.7983, 0.25], ["B", "4c", 0, 0.3867, 0.25], ["B", "4c", 0, 0.4778, 0.25], ["B", "4c", 0, 0.663, 0.25]], "relaxed_in": "r²SCAN", "starting_structure": "a calculated one, made by putting other elements into a structure from the Materials Project or the Crystallography Open Database and relaxing it with the learned potential PET-OMat"}, "values": {"filled_shells": {"V 3d": {"electrons_per_atom": 3.9, "centre_eV": -3.23, "lower_mark_eV": -7.8, "upper_mark_eV": -0.5}, "Mo 4d": {"electrons_per_atom": 5.2, "centre_eV": -3.93, "lower_mark_eV": -7.9, "upper_mark_eV": -0.9}, "B 2p": {"electrons_per_atom": 2.5, "centre_eV": -6.01, "lower_mark_eV": -10.7, "upper_mark_eV": -3.1}}, "states_at_the_fermi_level_per_eV_per_atom": 0.38, "mean_states_per_eV_per_atom_in_ranges_from_the_fermi_level": {"−1.5 to 0 eV": 0.28, "−0.3 to 0 eV": 0.34, "0 to 0.3 eV": 0.41, "0 to 1.5 eV": 0.64}, "shares_at_the_fermi_level_percent": {"V 3d": 54, "Mo 4d": 34, "B 2p": 10, "the rest": 2}, "states_at_the_fermi_level_per_eV_per_atom_of_its_element": {"V 3d": 1.04, "Mo 4d": 0.65, "B 2p": 0.063}}, "ground_state": {"method": "r²SCAN", "program": "our DFT code", "energy_above_hull_meV_per_atom": 16, "magnetic_order": "none"}, "notes_on_the_results": {"notes": ["Within 1.5 eV of the Fermi level the density of states, per eV and atom and averaged over about 0.1 eV, is highest (0.92) at +1.20 eV. Within 1.5 eV of the Fermi level it is lowest (0.11) at the lower end of that range."]}, "run_times": {"this_property": ["Our DFT code, r²SCAN single point with density of states (10 atoms, 12×12×12 k-mesh, 22×22×22 k-mesh for the density of states): 39 s on 16 vCPUs (AMD EPYC)."]}}